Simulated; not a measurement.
{"film": "amorphous Ga₂O₃", "defect": "one added H", "method": "Plane-wave PAW DFT in VASP 6.6.1, with the potentials In_d, Ga_d_GW, Zn, O and H, at 450 eV, in a periodic amorphous cell of about 72 metal atoms, made self-consistent at the one k-point (¼, ¼, ¼). Each run begins with a rough one in PBEsol, which in a charged cell gives a BRMIX warning, as it starts from neutral atoms. Every run is a single point at a structure that r²SCAN relaxed in our DFT code, in a cell that a learned potential had quenched. A defect's structure is a minimum from a search about one site. It needn't be the lowest there, nor its charge the stable one. The cell has one defect for about 100 O, and a uniform background cancels any charge. Its O are matched to the perfect film's by the least movement, which also names any vacant site, and a distance from the defect is from the nearest of that site and its H. r²SCAN and LAK are meta-GGAs, and HSE06 is a screened hybrid. A quadrupole coupling, as NMR sees it, is C_Q = eQV_zz/h, where V_zz is the largest principal value in size of the electric field gradient at the nucleus, with the atoms at rest and no spin. η is that tensor's asymmetry, from 0 to 1, and near 1 the sign of C_Q means little. Q is 2.85783 for ²H, −25.58 for ¹⁷O, 772 for ¹¹⁵In, 107 for ⁷¹Ga and 122 for ⁶⁷Zn, in mb (Pyykkö, Mol. Phys. 116, 1328, 2018), the last good to 8%. The cores are frozen, so their polarisation is left out. The atoms described are any H, any hydroxyl's O, the nearest metal to any H on metal and, where electrons are trapped, the nearby metal or pair of metals whose spheres gain most s electrons in r²SCAN. Beside an H, those must also match the metals that hold the electrons in our DFT code. If that leaves no O or no metal, the most changed one is added, which is that within 4 Å whose 1s level the defect moves most, up or down. In, Ga and Zn count as bonded to O within 2.65, 2.35 and 2.5 Å, and to H within 2.45, 2.2 and 2.25, and H to O within 1.3.", "film's_making": "The film is modelled by 8 cubic, periodic and stoichiometric cells of 180 atoms, with no surface and no hydrogen of their own. A learned potential cooled each from a melt, at 10 K/ps from 1,900 to 700 K, at no pressure. r²SCAN relaxed the cells to zero pressure, though a cube keeps a shear stress of about 1 GPa, and aged them: it put a vacancy (neutral, and +2) or a proton at each O, or a hydride beside each metal atom, relaxed, undid that and relaxed again, and kept any form that was over 0.04 eV lower with no O–O or metal–metal bond. A wider search can still find lower ones. A sputtered or ALD film isn't made so, and its structure may differ.", "known_errors": "Against PySCF's r²SCAN with all electrons in 11 small molecules, the gradients at In, Ga and Zn were on average 10 to 12% too small with the usual potentials, and 2 to 4% with semicore ones, which free the next s and p shells. With either they were about 4% too small at O, and 3% too large at H. In four cells of amorphous InGaZnO₄, semicore potentials raised In's by 10%, Ga's by 9% and Zn's by 4%. No value here is corrected for that. In five defects' cells with the usual potentials, a cutoff of 600 eV or four k-points moved an element's in r²SCAN by under 1% on average. No larger cell was tried, and no second code has repeated a film.", "lab_check": "Against seven measured couplings of Zn, Ga and O in crystalline oxides and hydroxides, r²SCAN's median miss was 20%, which misses our bar of 15%, LAK's 20% and HSE06's 18%. r²SCAN's were 20 to 26% too small at three Ga, 43% at the one Zn, and up to 17% too large at three O. With semicore potentials, which we tried afterwards, its median miss was 18%. We found none at In or H, or in a film.", "series": "Quadrupole couplings: added H atoms in amorphous Ga₂O₃", "cell": {"name": "cell 5, site 116", "atoms_with_no_defect": "Ga72 O108", "side_Å": 12.87, "film's_density_g/cm³": 5.26}, "charge": "+1", "hydrogen_is": "a hydroxyl", "atoms_within_4_Å_of_the_defect_or_described_below,_by_their_numbers_in_this_cell,_xyz_in_Å": "H 180: 0.00 0.00 0.00; O 178: -0.31 0.92 0.29; O 138: 0.48 -1.55 -0.04; Ga 15: 1.06 1.78 1.21; Ga 35: -1.84 0.59 1.46; O 90: 1.85 0.00 1.78; Ga 0: 0.68 -1.61 1.96; Ga 9: 1.20 -1.55 -1.81; O 116: -0.98 -0.92 2.40; O 173: 0.27 -0.31 -2.89; O 148: 2.66 -0.42 -1.22; O 96: -3.19 -0.51 0.65; Ga 61: 3.30 -0.49 0.49; Ga 3: -2.78 -2.11 -0.11; O 134: -2.85 2.02 0.68; Ga 25: 0.11 -3.56 0.04; O 162: 2.45 2.65 0.40; Ga 36: 0.70 1.43 -3.35; O 72: 0.03 -3.28 -1.84; O 125: -1.63 -3.33 0.64; O 156: 0.36 2.76 2.54; O 104: -3.06 0.45 -2.27; O 145: 2.18 2.04 -2.42; O 133: 1.24 -3.35 1.58; O 141: -2.70 -2.10 -1.91; O 140: -1.93 1.58 3.04", "nuclei": [{"nucleus": "²H of atom 180", "is": "a hydroxyl's H", "neighbours_(and_how_many_O_each_metal_has)": "nearest O at 1.009 and 1.62 Å; its O has Ga at 1.86 Å (4 O), Ga at 1.95 Å (5 O)", "C_Q_MHz": {"r²SCAN": 0.174, "LAK": 0.171, "HSE06": 0.174}, "η": {"r²SCAN": 0.08, "LAK": 0.08, "HSE06": 0.08}}, {"nucleus": "¹⁷O of atom 178", "is": "a hydroxyl's O", "neighbours_(and_how_many_O_each_metal_has)": "Ga at 1.86 Å (4 O), Ga at 1.95 Å (5 O); H at 1.009 Å", "from_the_defect_Å": 1.01, "in_the_perfect_film": "Ga at 1.76 Å (4 O), Ga at 1.83 Å (5 O)", "moved_from_there_Å": 0.13, "in_the_perfect_film_in_r²SCAN": {"C_Q_MHz": 5.75, "η": 0.8}, "C_Q_MHz": {"r²SCAN": 5.53, "LAK": 5.4, "HSE06": 5.61}, "η": {"r²SCAN": 0.57, "LAK": 0.65, "HSE06": 0.56}}, {"nucleus": "⁷¹Ga of atom 15", "is": "the most changed metal within 4 Å", "neighbours": "O at 1.79, 1.83, 1.86 and 2.03 Å; nearest metal Ga at 3.07 Å", "from_the_defect_Å": 2.4, "in_the_perfect_film": "O at 1.76, 1.82, 1.86 and 2.14 Å; nearest metal Ga at 2.94 Å", "moved_from_there_Å": 0.11, "in_the_perfect_film_in_r²SCAN": {"C_Q_MHz": 39.5, "η": 0.65}, "C_Q_MHz": {"r²SCAN": 32.3, "LAK": 32.3, "HSE06": 33.3}, "η": {"r²SCAN": 0.12, "LAK": 0.13, "HSE06": 0.13}}], "other_atoms_within_4_Å": {"columns": "the atom (and its neighbours), its distance from the defect in Å, C_Q in MHz in the perfect film in r²SCAN, the same here in r²SCAN, LAK and HSE06, and η here in r²SCAN", "rows": ["O 138 (Ga3) 1.62 -4.79 -4.10 -3.88 -4.25 0.84", "Ga 35 (5 O) 2.42 -8.4 15.3 15.5 15.8 0.16", "O 90 (Ga4) 2.57 2.68 2.83 2.77 2.86 0.11", "Ga 0 (5 O) 2.62 -21.5 -23.3 -23.5 -24.2 0.25", "Ga 9 (5 O) 2.67 -19.0 -13.5 -13.5 -13.9 0.51", "O 116 (Ga3) 2.75 6.05 6.24 5.91 6.42 0.49", "O 173 (Ga3) 2.92 5.87 5.58 5.22 5.77 0.52", "O 148 (Ga3) 2.95 6.21 6.22 5.83 6.43 0.30", "O 96 (Ga3) 3.29 2.68 3.25 3.12 3.34 0.15", "Ga 61 (4 O) 3.37 16.3 20.7 20.9 21.6 0.29", "Ga 3 (4 O) 3.49 27.6 26.3 26.4 27.4 0.16", "O 134 (Ga3) 3.56 -5.70 -5.31 -5.03 -5.44 0.84", "Ga 25 (5 O) 3.57 14.3 8.8 8.8 9.0 0.91", "O 162 (Ga3) 3.63 6.97 7.09 6.72 7.27 0.16", "Ga 36 (4 O) 3.71 11.8 10.8 10.9 11.2 0.21", "O 72 (Ga4) 3.76 2.64 -2.58 -2.51 -2.68 0.98", "O 125 (Ga3) 3.76 4.76 4.73 4.46 4.89 0.52", "O 156 (Ga3) 3.76 5.98 6.20 5.87 6.33 0.73", "O 104 (Ga3) 3.84 6.15 6.08 5.77 6.20 0.13", "O 145 (Ga3) 3.85 5.33 5.39 5.05 5.57 0.35", "O 133 (Ga3) 3.90 5.16 5.47 5.13 5.61 0.46", "O 141 (Ga3) 3.91 5.49 5.57 5.20 5.77 0.47", "O 140 (Ga3) 3.93 5.76 5.88 5.59 6.00 0.31"]}, "run_times": ["r²SCAN ground state, with core levels and field gradients, in VASP, 2 runs (180 to 181 atoms): 621 to 764 s each on 16 vCPUs (AMD EPYC, Intel Xeon).", "LAK ground state, with core levels and field gradients, in VASP (181 atoms): 733 s on 16 vCPUs (AMD EPYC).", "HSE06 ground state, with core levels and field gradients, in VASP (181 atoms): 4,438 s on 16 vCPUs (Intel Xeon)."]}